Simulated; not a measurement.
{"what": "Modifying a surface, as before an etch: added F, on bare ZrN(100)", "coverage": "4 F atoms in the cell, which is 4.8 per nm², or 1/2 for each (1×1) cell of the unreconstructed face", "series": "The coverage changes, through 1, 2, 4, 6, 8, 12, 16 and 24 in the cell.", "method": "Plane-wave PAW DFT in our DFT code, with a smooth cutoff centred on 570 eV, a shifted 4×4 mesh, a dipole correction, and Gaussian smearing of 0.2 eV, extrapolated to zero. Slabs and gases were relaxed in r²SCAN+rVV10. RPBE and rev-vdW-DF2 are single points on the r²SCAN+rVV10 structures and lattice, and of those only rev-vdW-DF2 has dispersion. The cell keeps the untreated lattice, so a modified layer can be strained. Energies have no zero-point, thermal or spin–orbit terms, and none is a barrier. Each slab's energy had a search for lower electronic states, spin-polarised ones included. Each gas is the lowest of a few shapes, in each functional's own lowest spin, which needn't be the measured ground state.", "starting_surface": "Zr₃₂N₃₂, over 83.8 Å². The slab was cut from the bulk crystal, with 4 atomic layers. The lowest 2 are held at the bulk's places.", "search": "Basin hopping with short anneals, on the learned potentials PET-MAD-XS and PET-MAD-S (1.6), which have no spin, tried 7,812 structures, with the added atoms on the surface, in its bonds and beneath it. The lowest structures with other added elements were also tried here, first on a learned potential. The surface's own atoms could move, but none was added or lost. A structure didn't count if a molecule had come off, if two like added atoms had bonded, if one lay among the held atoms, or if it stood over 6 Å above the starting top. DFT calculated 16 of them and relaxed 2, with PET-MAD-S choosing the optimiser's steps. DFT ranked them without spin, apart from the few that had a search for lower states. The lowest in this cell needn't be the real surface's form, nor one that it can reach.", "known_errors": "This surface's values haven't been checked against measurements. On elemental metals, r²SCAN+rVV10 overbound 14 measured adatoms by a mean 12% of their bonds (0.41 eV), and RPBE erred by 5%. Against nine measured enthalpies of reactions among main-group gases, the bare electronic energies were off by a mean 2% (0.16 eV) in r²SCAN+rVV10, 8% in RPBE, 5% in rev-vdW-DF2 and 2% in HSE06. Against four of tungsten's fluorides, which also lack spin–orbit coupling, r²SCAN+rVV10 overbound by a mean 7% (0.9 eV). Removal energies haven't been checked against measurements, and aren't etch rates. They can jump by several eV between coverages, with how well the hole heals. Of about 1,600 whose remaining atoms another calculation also reached, a fifth were over 10% lower with the rest in its lowest known form. RPBE's removal energies can be far below the others'. In one test each on Si, TiN and HfO₂, relaxing the slabs in RPBE at its own volume raised them by 1, 5 and 19% (up to 0.65 eV), which closed under a fifth of that difference. A second search, twice as hard and from another seed, ended over 0.05 eV a cell above or below the first in 3 of 78 plain overlayers, and in 33 of 76 rebuilt layers. Those 33 differed by a median 3% of the mean reaction energy (0.04 eV), and four by over 10%. On the same structures and one k-point, VASP differed from our DFT code by a mean 0.7% in both 173 reaction energies (0.01 eV) and 100 removal energies (0.03 eV).", "lowest_structure_in_r²SCAN+rVV10": "The added atoms lie on the surface, and break none of its back bonds.", "reaction_energies_eV (negative is downhill)": [{"reaction": "1/2 F₂(g) → F(surface)", "mean_from_the_starting_surface": {"r²SCAN+rVV10": -5.16, "RPBE": -4.62, "rev-vdW-DF2": -4.81}, "methods_on_its_sign": "they agree", "mean_from_2_to_4_in_the_cell": {"r²SCAN+rVV10": -5.08, "RPBE": -4.53, "rev-vdW-DF2": -4.73}}, {"reaction": "F(g) → F(surface)", "mean_from_the_starting_surface": {"r²SCAN+rVV10": -6.02, "RPBE": -5.6, "rev-vdW-DF2": -5.99}, "methods_on_its_sign": "they agree"}, {"reaction": "HF(g) → F(surface) + 1/2 H₂(g)", "mean_from_the_starting_surface": {"r²SCAN+rVV10": -2.35, "RPBE": -1.92, "rev-vdW-DF2": -2.1}, "methods_on_its_sign": "they agree"}], "taking_off_an_atom": {"about": "The energy to take one atom of the surface into the gas, alone or with ligands from within 5 Å. PET-MAD-S ranked up to 12 unlike atoms that have enough within that reach, mostly with only their own and the nearest others, and DFT relaxed what the easiest of those left behind. That had no further search, so each value is an upper bound on its reaction's energy in this cell. A lone atom was taken from a modified site. Bonds and moves are net changes, since a like atom can drop into the hole. Only these products were tried.", "from_this_surface": [{"leaves_as": "ZrF(g)", "its_unpaired_electrons_in_r²SCAN+rVV10": 3, "energy_eV": {"r²SCAN+rVV10": 8.19, "RPBE": 7.08, "rev-vdW-DF2": 8.38}, "methods_on_the_sign": "they agree", "bonds_cut": {"Zr–N": 5}, "its_ligands": "It had 1 of its 1 ligand already.", "atoms_tried": 2, "largest_move_of_the_rest_Å": 0.16}, {"leaves_as": "ZrF₄(g)", "its_unpaired_electrons_in_r²SCAN+rVV10": 0, "energy_eV": {"r²SCAN+rVV10": 5.71, "RPBE": 3.86, "rev-vdW-DF2": 5.13}, "methods_on_the_sign": "they agree", "bonds_cut": {"Zr–F": 4, "Zr–N": 5}, "its_ligands": "It had none of its 4 ligands, and took 4 from other atoms.", "atoms_tried": 1, "largest_move_of_the_rest_Å": 0.32}], "from_the_starting_surface": [{"leaves_as": "Zr(g)", "its_unpaired_electrons_in_r²SCAN+rVV10": 4, "energy_eV": {"r²SCAN+rVV10": 8.88, "RPBE": 8.31, "rev-vdW-DF2": 9.48}, "methods_on_the_sign": "they agree", "bonds_cut": {"Zr–N": 5}, "atoms_tried": 1, "largest_move_of_the_rest_Å": 0.18}]}, "the_modified_layer": {"about": "All in r²SCAN+rVV10, as means over each group. For the surface's own atoms, two numbers are the values before and after the modification. Bonds are judged by distance. A back bond joins two of the starting surface's atoms, other than H and terminal groups, and counts as broken once it's 25% longer or another atom has gone into it. ICOHP (more negative for a stronger covalent bond, and not a bond energy) and the bond order ICOBI come from our DFT code's own, still provisional projection, and compare only between bonds of the same elements. Bader's charges are left out where their basins are in doubt. Löwdin's depend on the projection, and show only trends.", "added_atoms": [{"atoms": "4 F, bonded to 1 Zr", "height_over_those_Å": 1.92, "Bader_charge_e": -0.71, "Löwdin_charge_e": -0.44, "F–Zr": {"length_Å": 1.921, "ICOHP_eV": -6.73, "ICOBI": 0.84}}], "lowest_and_highest_added_atom_over_the_starting_top_Å": [2.07, 2.07], "mean_distance_to_the_nearest_like_added_atom_Å": {"F": 4.58}, "the_surface's_atoms": [{"atoms": "4 Zr, bonded to 1 F of the added atoms", "rise_Å": 0.3, "Bader_charge_e": [1.99, 2.35], "change_of_Löwdin_charge_e": 0.32, "back_bonds_an_atom": {"before": 5.0, "kept": 5.0}, "kept_back_bonds": {"to": "N", "length_Å": [2.268, 2.325], "ICOHP_eV": [-3.69, -3.21], "ICOBI": [0.581, 0.483]}}], "broken_back_bonds_in_the_cell": 0}, "levels_eV": {"work_function_before_and_after": {"r²SCAN+rVV10": [2.29, 5.24], "RPBE": [2.13, 5.08], "rev-vdW-DF2": [2.72, 5.47]}, "its_change": {"r²SCAN+rVV10": 2.95, "RPBE": 2.96, "rev-vdW-DF2": 2.75}}, "other_structures": {"others_that_r²SCAN+rVV10_relaxed_to_within_0.01_to_0.2_eV_a_cell": 0, "some_with_other_sites_or_bonds (which needn't be the next lowest)": [{"r²SCAN+rVV10_energy_above_this_one_eV_a_cell": 1.11, "added_atoms": "3 F bonded to 2 Zr; 1 F bonded to 1 Zr. Broken bonds of the surface's own: 0."}]}, "structure": {"about": "Relaxed in r²SCAN+rVV10, in Cartesian Å, and without its 32 deepest atoms.", "cell": [[9.154, 0.0, 0.0], [0.0, 9.154, 0.0], [0.0, 0.0, 26.0]], "added": ["F 2.29 6.87 10.99", "F 2.29 2.29 10.99", "F 6.87 6.87 10.99", "F 6.87 2.29 10.99"], "others": ["Zr 2.29 6.87 9.07", "Zr 2.29 2.29 9.07", "Zr 6.87 6.87 9.07", "Zr 6.87 2.29 9.07", "N 6.87 4.58 8.82", "N 9.15 6.87 8.82", "N 2.29 4.58 8.82", "N 4.58 6.87 8.82", "N 2.29 0.00 8.82", "N 4.58 2.29 8.82", "N 6.87 0.00 8.82", "N 9.15 2.29 8.82", "Zr 9.15 4.58 8.77", "Zr 0.00 9.15 8.77", "Zr 4.58 4.58 8.77", "Zr 4.58 0.00 8.77", "N 2.29 6.87 6.65", "N 2.29 2.29 6.65", "N 6.87 6.87 6.65", "N 6.87 2.29 6.65", "N 0.00 4.58 6.63", "N 4.58 4.58 6.63", "N 4.58 0.00 6.63", "N 0.00 0.00 6.63", "Zr 2.29 4.58 6.56", "Zr 6.87 4.58 6.56", "Zr 0.00 6.87 6.56", "Zr 9.15 2.29 6.56", "Zr 4.58 6.87 6.56", "Zr 2.29 0.00 6.56", "Zr 4.58 2.29 6.56", "Zr 6.87 0.00 6.56"]}, "run_times": ["r²SCAN+rVV10 relaxation of the starting surface in our DFT code, with other functionals' single points (64 atoms): 1,320 s on 16 vCPUs (AMD EPYC).", "r²SCAN+rVV10 relaxations of a gas in our DFT code, with other functionals' single points, 7 runs (1 to 5 atoms): 29 to 2,226 s each on 8 vCPUs (AMD EPYC, Intel Xeon).", "relaxations with the treatment undone, on the learned potential PET-MAD-S (1.6): 21 s on 32 vCPUs (AMD EPYC 9755).", "r²SCAN+rVV10 relaxations of the surfaces that products leave behind, in our DFT code, with other functionals' single points, 3 runs (63 to 66 atoms): 654 to 2,219 s each on 32 vCPUs (AMD EPYC 9755, Intel Xeon).", "basin hopping on the learned potentials PET-MAD-XS and PET-MAD-S (1.6), 2 runs (68 atoms): 547 to 792 s each on 16 vCPUs (AMD EPYC, Intel Xeon).", "r²SCAN+rVV10 relaxations of a coverage's candidates in our DFT code, with other functionals' single points (68 atoms): 3,064 s on 32 vCPUs (AMD EPYC 9755).", "relaxations with a learned potential, and not DFT (68 atoms): 1 s on one shared H100."]}